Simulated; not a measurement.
{"series": "Core levels after a step on α-cristobalite SiO₂(101) with 4.9 single silanols per nm²: SbL₃ binds at O–H and loses L as HL", "what_changes": "the ligand L", "about": "These values are gathered from the members' own records, and the series may have further members that aren't given here. A pair of members is compared in the methods that have both. The methods disagree on it if two put it in opposite orders, each by more than any stated margin, and it's otherwise too close to tell if one is within that margin. Signs are counted likewise. A percentage is null where the mean size is within the margin. Agreement between methods doesn't show that they're right.", "quantities": [{"quantity": "Sb 3d5/2 binding energy from the clean face's vacuum level, in eV", "methods_and_checks": ["Plane-wave PAW DFT in VASP 6.6.1, as the difference of total energies with and without a core hole, corrected on a surface for the hole's periodic images. Each functional takes the same structure, which r²SCAN+rVV10 in our DFT code relaxed, mostly from a learned potential's proposal. Each element's binding energies are tied to one measured line, so the functionals' agreement on their size shows little, and it's their changes between members that test them. The runs have a frozen core, and on our test molecules r²SCAN's 2p shifts of Al, Si, P and S were on average 6 to 7% larger than all-electron PySCF's, by up to 0.6 eV, and some metals' were off by as large a share or more. A small shift whose initial- and final-state parts nearly cancel can be off by a larger one. A member with unlike atoms of an element gives the sort that its note names. Unless the quantity names an element, that atom can be of another element from one member to the next, as the one that binds comes first. Outside metals each face has its own zero, its vacuum level, so a change of binding energy between faces includes that of their potentials, and spectra wouldn't show it as it stands. Members can differ in their site and coverage, and their own records have the known errors."], "members": [{"member": "Br", "note": "3d5/2 of Sb in Br2Sb, bonded to 2 Br, and to O of the surface; its own record has a doubt; its sort is unchecked against measurements. Its energy was slow to settle, probably as electrons drifted into a level that the hole pulls down, so every functional's value may include some or all of that transfer.", "HSE06": 536.64, "PBEsol": 536.37}, {"member": "Cl", "note": "3d5/2 of Sb in Cl2Sb, bonded to 2 Cl, and to O of the surface; its own record has a doubt; its sort is unchecked against measurements. Its energy was slow to settle, probably as electrons drifted into a level that the hole pulls down, so every functional's value may include some or all of that transfer.", "r²SCAN": 536.63, "HSE06": 536.8, "PBEsol": 536.52}, {"member": "I", "note": "3d5/2 of Sb in I2Sb, bonded to 2 I, and to O of the surface; its own record has a doubt; its sort is unchecked against measurements. Its energy was slow to settle, probably as electrons drifted into a level that the hole pulls down, so every functional's value may include some or all of that transfer.", "HSE06": 536.38, "PBEsol": 536.14}, {"member": "NMe₂", "note": "3d5/2 of Sb in C4H12N2Sb, bonded to 2 N, and to O of the surface; its own record has a doubt; its sort is unchecked against measurements. Its energy was slow to settle, probably as electrons drifted into a level that the hole pulls down, so every functional's value may include some or all of that transfer.", "HSE06": 535.79, "PBEsol": 535.6}, {"member": "OEt", "note": "3d5/2 of Sb in C4H10O2Sb, bonded to 2 O, and to O of the surface; its own record has a doubt; its sort is unchecked against measurements. Its energy was slow to settle, probably as electrons drifted into a level that the hole pulls down, so every functional's value may include some or all of that transfer.", "HSE06": 536.27, "PBEsol": 536.04}]}, {"quantity": "shift from the substrate's own line, of a surface atom that the species has changed, in eV", "methods_and_checks": ["Plane-wave PAW DFT in VASP 6.6.1, as the difference of total energies with and without a core hole, corrected on a surface for the hole's periodic images. Each functional takes the same structure, which r²SCAN+rVV10 in our DFT code relaxed, mostly from a learned potential's proposal. Each element's binding energies are tied to one measured line, so the functionals' agreement on their size shows little, and it's their changes between members that test them. The runs have a frozen core, and on our test molecules r²SCAN's 2p shifts of Al, Si, P and S were on average 6 to 7% larger than all-electron PySCF's, by up to 0.6 eV, and some metals' were off by as large a share or more. A small shift whose initial- and final-state parts nearly cancel can be off by a larger one. A member with unlike atoms of an element gives the sort that its note names. Unless the quantity names an element, that atom can be of another element from one member to the next, as the one that binds comes first. Outside metals each face has its own zero, its vacuum level, so a change of binding energy between faces includes that of their potentials, and spectra wouldn't show it as it stands. Members can differ in their site and coverage, and their own records have the known errors."], "members": [{"member": "Br", "note": "1s of surface O bonded to Si, and to Sb of the species; its own record has a doubt; its sort is unchecked against measurements. Its energy was slow to settle, probably as electrons drifted into a level that the hole pulls down, so every functional's value may include some or all of that transfer.", "PBEsol": -0.88}, {"member": "Cl", "note": "1s of surface O bonded to Si, and to Sb of the species; its own record has a doubt; its sort is unchecked against measurements. Its energy was slow to settle, probably as electrons drifted into a level that the hole pulls down, so every functional's value may include some or all of that transfer.", "HSE06": -0.93, "PBEsol": -0.85}, {"member": "I", "note": "1s of surface O bonded to Si, and to Sb of the species; its own record has a doubt; its sort is unchecked against measurements. Its energy was slow to settle, probably as electrons drifted into a level that the hole pulls down, so every functional's value may include some or all of that transfer.", "HSE06": -1.02, "PBEsol": -0.93}, {"member": "NMe₂", "note": "1s of surface O bonded to Si, and to Sb of the species; its own record has a doubt; its sort is unchecked against measurements. Its energy was slow to settle, probably as electrons drifted into a level that the hole pulls down, so every functional's value may include some or all of that transfer.", "HSE06": -1.1, "PBEsol": -0.99}, {"member": "OEt", "note": "1s of surface O bonded to Si, and to Sb of the species; its own record has a doubt; its sort is unchecked against measurements. Its energy was slow to settle, probably as electrons drifted into a level that the hole pulls down, so every functional's value may include some or all of that transfer.", "HSE06": -0.98, "PBEsol": -0.89}]}, {"quantity": "C 1s binding energy from the clean face's vacuum level, in eV", "methods_and_checks": ["Plane-wave PAW DFT in VASP 6.6.1, as the difference of total energies with and without a core hole, corrected on a surface for the hole's periodic images. Each functional takes the same structure, which r²SCAN+rVV10 in our DFT code relaxed, mostly from a learned potential's proposal. Each element's binding energies are tied to one measured line, so the functionals' agreement on their size shows little, and it's their changes between members that test them. The runs have a frozen core, and on our test molecules r²SCAN's 2p shifts of Al, Si, P and S were on average 6 to 7% larger than all-electron PySCF's, by up to 0.6 eV, and some metals' were off by as large a share or more. A small shift whose initial- and final-state parts nearly cancel can be off by a larger one. A member with unlike atoms of an element gives the sort that its note names. Unless the quantity names an element, that atom can be of another element from one member to the next, as the one that binds comes first. Outside metals each face has its own zero, its vacuum level, so a change of binding energy between faces includes that of their potentials, and spectra wouldn't show it as it stands. Members can differ in their site and coverage, and their own records have the known errors."], "members": [{"member": "NMe₂", "note": "1s of C in C4H12N2Sb, bonded to 3 H and N; its own record has a doubt; its sort is unchecked against measurements. Its energy was slow to settle, probably as electrons drifted into a level that the hole pulls down, so every functional's value may include some or all of that transfer.", "HSE06": 291.06, "PBEsol": 291.11}, {"member": "OEt", "note": "1s of C in C4H10O2Sb, bonded to 2 H, O and C; the mean of 1 at 291.49 and 1 at 291.96 in r²SCAN; its own record has a doubt; its sort is unchecked against measurements. At least one line's energy was slow to settle, probably as electrons drifted into a level that the hole pulls down, so every functional's value may include some or all of that transfer.", "HSE06": 291.75, "PBEsol": 291.77}]}]}